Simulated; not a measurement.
{"material": "PdSn on InGaP₂(001)", "family": "metallic compounds on III–V and II–VI semiconductors", "design": {"semiconductor": "InGaP2", "face": "(001)", "contact": "PdSn"}, "name": "PdSn on InGaP₂(001)", "semiconductor": "InGaP2", "semiconductor_face": "(001)", "contact": "PdSn", "contact_structure": "relaxed from COD 9008938", "contact_space_group": "Pnma", "spin": "none, so any magnetic order is left out", "terminating_element": null, "segregated_element": null, "method": "Periodic cells of alternating semiconductor and contact, each with two interfaces and its own orientation of the contact, which takes the strain. The learned potential PET-MAD chose each cell's endings and arrangement. Our DFT code then relaxed all but the semiconductor's middle in r²SCAN (with that build's own PAW datasets, at 480 eV). That build's own runs of the bulk crystals set its energies and levels against tables of the crystals' lattices, energies of formation and HSE06 band edges. Those tables and the comparison with measurements were made beforehand, with older builds of our DFT code. A barrier joins r²SCAN's Fermi level to the bulk's HSE06 band edges through the electrostatic potential in that middle, with spin–orbit coupling in the valence edge. It and the interface energy are means of the cell's two interfaces. The interface energy is against the bulk semiconductor and the strained contact, whose strain energy is the learned potential's, at the chemical potentials given, which are in the middle of any range that is left free, and against the pure element for any added atoms. That with no reservoir has each cell at the potentials that favour it least, of those that the two crystals allow with the difference between the two mixed elements held as given. A relaxation has settled once its forces are under 0.12 eV/Å and the next step promises under 0.03 eV, or once they are under 0.35 eV/Å and two steps have gained under 0.03 eV.", "check_against_measurements": {"summary": "This method failed its comparison with measurements on such contacts. Against 47 published barriers of cleanly laid contacts on III–V crystals, nearly all pure metals and two on an antimony-covered face, it was 0.30 eV off (root mean square), and 0.19 eV too low on average. The difference between two contacts on one crystal was 0.22 eV off, which is worse than the 0.17 eV of predicting none, though the difference between two semiconductors under one metal did beat that. These compounds, the ordered alloys and interface energies are unchecked. So these values are this method's, and aren't known to be a real contact's.", "properties": {}}, "notes": ["every interface is clean and at 0 K; the search lets the outer 3 to 4 Å of each crystal mix, which for a reactive metal can take up most or all of the contact, as that may be only 11 Å thick", "the search is short and can miss the lowest arrangement, and the barriers have no image lowering or band bending", "the k-mesh is shifted to leave out the zone's centre, so states at a band's very edge aren't sampled; a negative barrier means that the Fermi level lies in the band, and its size is rough", "VASP supplied the band edges' small steps from the k-mesh to the true extrema, and the spin–orbit shift", "the two mixed elements' chemical potentials differ as the energies of formation of InP and GaP do, or as nearly as the contact allows", "InGaP₂ is an ordered crystal, which stands for the alloy with equal parts"], "caution": "Some of these results are doubtful; see the notes after them.", "electron_barrier_eV": 0.94, "hole_barrier_eV": 0.8, "hse06_band_gap_eV": 1.73, "interface_energy_J_per_m2": 0.83, "interface_energy_with_no_reservoir_J_per_m2": 1.16, "values_are": "means over the cells", "cells_without_a_result": 0, "barrier_standard_error_eV": 0.08, "barrier_standard_error_is": "from the 0.14 eV by which such a contact's cells usually scatter", "chemical_potentials_against_the_elements_eV": {"In": -0.35, "Ga": -0.64, "P": -0.35, "Pd": -0.57, "Sn": -0.57}, "cells": [{"contact_face": "(010)", "contact_strains_percent": [3.2, -2.0], "area_angstrom2": 80.1, "formula": "Ga20In25P40Pd34Sn32", "electron_barrier_eV": 0.92, "hole_barrier_eV": 0.81, "interface_energy_J_per_m2": 0.86, "k_mesh": [4, 4, 1], "largest_force_eV_per_angstrom": 0.037, "relaxation_settled": true, "thickest_mixed_layer_angstrom": 0.0, "contact_atoms": 66, "contact_atoms_over_3.6_angstrom_from_the_semiconductors": 48, "structure_from_the_learned_potential": {"lattice_angstrom": [[4.002, 8.004, 0.0], [-8.004, 4.002, 0.0], [-4.521, -1.852, 40.896]], "species": ["Pd", "Sn", "Sn", "Pd", "Pd", "Sn", "Pd", "Sn", "Sn", "Pd", "Pd", "Pd", "Sn", "Pd", "Sn", "Sn", "Pd", "In", "In", "In", "In", "In", "P", "P", "P", "P", "P", "Ga", "Ga", "Ga", "Ga", "Ga", "P", "P", "P", "P", "P", "In", "In", "In", "In", "In", "P", "P", "P", "P", "P", "Ga", "Ga", "Ga", "Ga", "Ga", "P", "P", "P", "P", "P", "In", "In", "In", "In", "In", "P", "P", "P", "P", "P", "Ga", "Ga", "Ga", "Ga", "Ga", "P", "P", "P", "P", "P", "In", "In", "In", "In", "In", "P", "P", "P", "P", "P", "Ga", "Ga", "Ga", "Ga", "Ga", "P", "P", "P", "P", "P", "In", "In", "In", "In", "In", "Pd", "Sn", "Pd", "Pd", "Sn", "Pd", "Pd", "Sn", "Sn", "Sn", "Pd", "Pd", "Sn", "Pd", "Sn", "Sn", "Pd", "Pd", "Pd", "Pd", "Pd", "Sn", "Sn", "Sn", "Sn", "Sn", "Sn", "Sn", "Sn", "Pd", "Pd", "Pd", "Pd", "Pd", "Pd", "Pd", "Pd", "Sn", "Sn", "Sn", "Sn", "Sn", "Sn", "Sn", "Sn", "Pd", "Pd", "Pd", "Pd"], "cartesian_positions_angstrom": [[-3.384, 3.85, -14.16], [-1.464, 1.763, -14.07], [-5.857, 4.875, -14.081], [-2.128, 10.086, -14.117], [2.683, 5.878, -13.994], [-3.477, 7.768, -13.934], [-0.096, 4.102, -13.974], [0.171, 6.871, -13.9], [-0.07, 10.038, -12.29], [0.474, 1.844, -12.192], [-4.311, 5.947, -12.175], [1.861, 8.061, -12.069], [-3.619, 11.12, -12.074], [-1.527, 7.807, -12.02], [-1.837, 4.763, -12.043], [1.911, 4.142, -12.02], [-3.732, 3.748, -10.275], [-5.938, 5.574, -9.995], [1.904, 6.253, -9.991], [-1.865, 1.63, -9.948], [-2.096, 9.646, -9.912], [-2.068, 6.532, -9.729], [-3.987, 2.04, -8.397], [0.081, 1.953, -8.37], [-4.095, 10.004, -8.351], [-4.064, 6.008, -8.281], [-0.008, 6.021, -8.332], [-3.971, 3.985, -7.001], [-4.064, 8.053, -6.994], [0.029, -0.021, -7.026], [0.01, 3.994, -7.066], [0.025, 8.006, -7.018], [-5.986, 3.995, -5.711], [1.965, 4.0, -5.698], [2.022, 8.012, -5.717], [-1.97, 3.992, -5.725], [-2.01, 8.016, -5.733], [-2.001, 10.005, -4.164], [-6.003, 6.003, -4.164], [2.001, 6.003, -4.164], [-2.001, 2.001, -4.164], [-2.001, 6.003, -4.164], [0.0, 10.005, -2.616], [-4.002, 6.003, -2.616], [-4.002, 10.005, -2.616], [0.0, 2.001, -2.616], [0.0, 6.003, -2.616], [-4.002, 4.002, -1.308], [-4.002, 8.004, -1.308], [0.0, 0.0, -1.308], [0.0, 4.002, -1.308], [0.0, 8.004, -1.308], [-6.003, 4.002, -0.0], [2.001, 4.002, -0.0], [2.001, 8.004, -0.0], [-2.001, 4.002, -0.0], [-2.001, 8.004, -0.0], [-2.001, 10.005, 1.549], [-6.003, 6.003, 1.549], [2.001, 6.003, 1.549], [-2.001, 2.001, 1.549], [-2.001, 6.003, 1.549], [0.0, 10.005, 3.098], [-4.002, 6.003, 3.098], [-4.002, 10.005, 3.098], [0.0, 2.001, 3.098], [0.0, 6.003, 3.098], [-4.002, 4.002, 4.406], [-4.002, 8.004, 4.406], [0.0, 0.0, 4.406], [0.0, 4.002, 4.406], [0.0, 8.004, 4.406], [-6.004, 3.987, 5.712], [2.001, 4.006, 5.71], [2.001, 7.992, 5.716], [-1.999, 3.995, 5.706], [-1.999, 8.008, 5.716], [-6.01, 5.999, 7.24], [-1.972, 5.998, 7.25], [-2.029, 1.996, 7.255], [2.004, 5.996, 7.277], [-2.008, 10.003, 7.282], [-3.992, 5.982, 8.765], [-0.014, 2.006, 8.788], [-0.006, 9.978, 8.832], [0.007, 5.99, 8.836], [-4.01, 10.009, 8.848], [-3.985, 7.948, 10.084], [-4.004, 4.005, 10.085], [-0.021, 3.981, 10.119], [-0.017, 0.048, 10.128], [-0.002, 7.979, 10.166], [-6.004, 4.038, 11.384], [-5.985, 7.955, 11.397], [-2.027, 3.964, 11.414], [-2.006, 7.95, 11.477], [1.984, 8.06, 11.537], [2.611, 5.924, 12.84], [-2.2, 10.081, 12.963], [-5.911, 6.005, 13.01], [-1.838, 5.855, 13.12], [-2.358, 2.14, 13.197], [0.004, 7.94, 13.346], [0.038, 1.971, 15.094], [-4.453, 2.235, 15.104], [-3.921, 9.926, 15.104], [-4.284, 4.972, 15.142], [1.348, 4.352, 15.198], [-1.8, 4.002, 15.244], [-1.938, 7.977, 15.33], [1.55, 7.082, 15.35], [-2.254, 11.107, 16.966], [3.313, 8.233, 17.047], [-6.002, 5.912, 17.099], [-4.722, 8.259, 17.065], [-2.802, 6.181, 17.166], [-2.61, 2.287, 17.156], [-0.286, 5.179, 17.152], [-0.018, 8.017, 17.293], [-3.863, 10.004, 19.02], [-1.887, 4.013, 19.103], [-0.67, 10.256, 19.069], [1.367, 4.24, 19.092], [-2.048, 7.935, 19.1], [0.029, 1.918, 19.055], [1.709, 7.036, 19.09], [-4.389, 5.011, 19.08], [-2.639, 2.268, 21.011], [-4.644, 8.293, 21.019], [-6.286, 3.167, 21.023], [-0.275, 5.189, 21.029], [3.273, 8.215, 21.044], [-2.763, 6.192, 21.031], [0.005, 7.968, 20.992], [-6.006, 5.979, 21.033], [-3.892, 10.013, 22.991], [-1.905, 3.998, 22.963], [-0.629, 10.231, 22.956], [1.361, 4.248, 22.972], [-1.995, 7.933, 22.962], [0.012, 1.947, 22.993], [1.642, 7.052, 22.974], [-4.382, 5.015, 22.971], [-2.64, 2.301, 24.956], [-4.641, 8.225, 24.872], [-6.235, 3.182, 24.931], [-0.303, 5.188, 24.894], [3.272, 8.231, 24.925], [-2.78, 6.173, 24.908], [-0.005, 7.998, 24.898], [-5.999, 5.932, 24.956]]}, "structure_relaxed_in_r2scan": {"lattice_angstrom": [[4.002, 8.004, 0.0], [-8.004, 4.002, 0.0], [-4.486, -1.838, 40.929]], "species": ["Pd", "Sn", "Sn", "Pd", "Pd", "Sn", "Pd", "Sn", "Sn", "Pd", "Pd", "Pd", "Sn", "Pd", "Sn", "Sn", "Pd", "In", "In", "In", "In", "In", "P", "P", "P", "P", "P", "Ga", "Ga", "Ga", "Ga", "Ga", "P", "P", "P", "P", "P", "In", "In", "In", "In", "In", "P", "P", "P", "P", "P", "Ga", "Ga", "Ga", "Ga", "Ga", "P", "P", "P", "P", "P", "In", "In", "In", "In", "In", "P", "P", "P", "P", "P", "Ga", "Ga", "Ga", "Ga", "Ga", "P", "P", "P", "P", "P", "In", "In", "In", "In", "In", "P", "P", "P", "P", "P", "Ga", "Ga", "Ga", "Ga", "Ga", "P", "P", "P", "P", "P", "In", "In", "In", "In", "In", "Pd", "Sn", "Pd", "Pd", "Sn", "Pd", "Pd", "Sn", "Sn", "Sn", "Pd", "Pd", "Sn", "Pd", "Sn", "Sn", "Pd", "Pd", "Pd", "Pd", "Pd", "Sn", "Sn", "Sn", "Sn", "Sn", "Sn", "Sn", "Sn", "Pd", "Pd", "Pd", "Pd", "Pd", "Pd", "Pd", "Pd", "Sn", "Sn", "Sn", "Sn", "Sn", "Sn", "Sn", "Sn", "Pd", "Pd", "Pd", "Pd"], "cartesian_positions_angstrom": [[-3.383, 3.821, -14.147], [-1.452, 1.765, -14.084], [-5.863, 4.864, -14.096], [-2.161, 10.082, -14.121], [2.655, 5.883, -13.999], [-3.524, 7.766, -13.935], [-0.104, 4.123, -13.984], [0.138, 6.884, -13.879], [-0.098, 10.0, -12.308], [0.49, 1.859, -12.223], [-4.339, 5.944, -12.169], [1.874, 8.089, -12.067], [-3.633, 11.142, -12.055], [-1.593, 7.817, -12.021], [-1.845, 4.761, -12.034], [1.874, 4.15, -12.029], [-3.767, 3.748, -10.317], [-5.963, 5.536, -9.98], [1.933, 6.253, -9.996], [-1.849, 1.729, -9.983], [-2.07, 9.665, -9.912], [-2.029, 6.534, -9.723], [-3.969, 2.04, -8.383], [0.08, 1.962, -8.361], [-4.072, 9.979, -8.349], [-4.05, 5.994, -8.301], [0.017, 6.024, -8.32], [-3.965, 3.979, -7.002], [-4.066, 8.033, -6.996], [0.031, -0.03, -7.03], [0.013, 3.996, -7.06], [0.026, 8.006, -7.015], [-5.982, 3.998, -5.712], [1.966, 3.998, -5.696], [2.026, 8.013, -5.716], [-1.969, 3.996, -5.719], [-2.013, 8.009, -5.732], [-2.001, 10.005, -4.164], [-6.003, 6.003, -4.164], [2.001, 6.003, -4.164], [-2.001, 2.001, -4.164], [-2.001, 6.003, -4.164], [0.0, 10.005, -2.616], [-4.002, 6.003, -2.616], [-4.002, 10.005, -2.616], [0.0, 2.001, -2.616], [0.0, 6.003, -2.616], [-4.002, 4.002, -1.308], [-4.002, 8.004, -1.308], [0.0, 0.0, -1.308], [0.0, 4.002, -1.308], [0.0, 8.004, -1.308], [-6.003, 4.002, 0.0], [2.001, 4.002, 0.0], [2.001, 8.004, 0.0], [-2.001, 4.002, 0.0], [-2.001, 8.004, 0.0], [-2.001, 10.005, 1.549], [-6.003, 6.003, 1.549], [2.001, 6.003, 1.549], [-2.001, 2.001, 1.549], [-2.001, 6.003, 1.549], [0.0, 10.005, 3.098], [-4.002, 6.003, 3.098], [-4.002, 10.005, 3.098], [0.0, 2.001, 3.098], [0.0, 6.003, 3.098], [-4.002, 4.002, 4.406], [-4.002, 8.004, 4.406], [0.0, 0.0, 4.406], [0.0, 4.002, 4.406], [0.0, 8.004, 4.406], [-6.007, 3.989, 5.712], [1.999, 4.007, 5.708], [1.999, 7.997, 5.714], [-2.002, 3.999, 5.704], [-2.002, 8.013, 5.718], [-6.021, 6.0, 7.241], [-1.985, 5.999, 7.247], [-2.034, 2.0, 7.254], [2.002, 5.997, 7.272], [-2.02, 10.007, 7.288], [-4.005, 5.985, 8.762], [-0.024, 2.017, 8.788], [-0.011, 9.988, 8.83], [-0.001, 5.988, 8.82], [-4.025, 10.012, 8.851], [-3.999, 7.95, 10.088], [-4.025, 4.014, 10.091], [-0.023, 3.989, 10.117], [-0.036, 0.052, 10.124], [-0.021, 7.975, 10.145], [-6.031, 4.034, 11.381], [-5.999, 7.961, 11.405], [-2.029, 3.976, 11.414], [-2.025, 7.958, 11.46], [1.953, 8.053, 11.518], [2.628, 5.938, 12.836], [-2.186, 10.075, 12.969], [-5.938, 5.998, 13.001], [-1.793, 5.872, 13.102], [-2.359, 2.143, 13.172], [0.04, 7.915, 13.387], [0.004, 1.962, 15.089], [-4.412, 2.258, 15.099], [-3.912, 9.911, 15.108], [-4.287, 4.996, 15.119], [1.338, 4.321, 15.22], [-1.804, 4.002, 15.27], [-1.9, 8.001, 15.353], [1.588, 7.062, 15.37], [-2.229, 11.136, 16.951], [3.335, 8.249, 17.052], [-6.001, 5.918, 17.1], [-4.697, 8.25, 17.068], [-2.809, 6.17, 17.15], [-2.614, 2.284, 17.17], [-0.275, 5.161, 17.16], [-0.003, 7.991, 17.305], [-3.818, 9.99, 19.015], [-1.877, 4.008, 19.097], [-0.683, 10.26, 19.066], [1.39, 4.264, 19.1], [-2.031, 7.903, 19.109], [0.042, 1.93, 19.07], [1.751, 7.049, 19.098], [-4.385, 5.018, 19.081], [-2.664, 2.281, 21.013], [-4.633, 8.289, 21.023], [-6.297, 3.163, 21.038], [-0.287, 5.18, 21.037], [3.267, 8.257, 21.079], [-2.772, 6.185, 21.043], [0.026, 7.952, 20.986], [-6.004, 5.964, 21.03], [-3.867, 9.996, 22.997], [-1.902, 3.987, 22.982], [-0.631, 10.236, 22.962], [1.378, 4.289, 22.974], [-1.974, 7.914, 22.974], [0.046, 1.974, 23.021], [1.668, 7.07, 22.984], [-4.38, 5.02, 22.998], [-2.638, 2.308, 24.979], [-4.656, 8.234, 24.898], [-6.234, 3.17, 24.945], [-0.312, 5.166, 24.906], [3.28, 8.252, 24.941], [-2.8, 6.184, 24.944], [0.01, 7.982, 24.913], [-6.001, 5.922, 24.997]]}}, {"contact_face": "(011)", "contact_strains_percent": [5.9, -2.1], "area_angstrom2": 96.1, "formula": "Ga25In32P48Pd32Sn29", "electron_barrier_eV": 0.94, "hole_barrier_eV": 0.79, "interface_energy_J_per_m2": 0.75, "k_mesh": [4, 2, 1], "largest_force_eV_per_angstrom": 0.072, "relaxation_settled": true, "thickest_mixed_layer_angstrom": 0.6, "contact_atoms": 61, "contact_atoms_over_3.6_angstrom_from_the_semiconductors": 32, "structure_from_the_learned_potential": {"lattice_angstrom": [[8.004, 0.0, 0.0], [0.0, 12.006, 0.0], [2.069, -2.237, 38.075]], "species": ["Sn", "Sn", "Sn", "Sn", "Pd", "Pd", "Pd", "Pd", "Sn", "In", "Pd", "Pd", "Pd", "Pd", "In", "Sn", "In", "In", "In", "In", "In", "In", "P", "P", "P", "P", "P", "P", "Ga", "Ga", "Ga", "Ga", "Ga", "Ga", "P", "P", "P", "P", "P", "P", "In", "In", "In", "In", "In", "In", "P", "P", "P", "P", "P", "P", "Ga", "Ga", "Ga", "Ga", "Ga", "Ga", "P", "P", "P", "P", "P", "P", "In", "In", "In", "In", "In", "In", "P", "P", "P", "P", "P", "P", "Ga", "Ga", "Ga", "Ga", "Ga", "Ga", "P", "P", "P", "P", "P", "P", "In", "In", "In", "In", "In", "In", "P", "P", "P", "P", "P", "P", "Ga", "Ga", "Ga", "Ga", "Ga", "Ga", "P", "P", "P", "P", "P", "P", "In", "In", "In", "In", "In", "In", "Sn", "Sn", "Sn", "Ga", "Pd", "Pd", "Pd", "Pd", "Pd", "Pd", "Pd", "Pd", "Sn", "Sn", "Sn", "Sn", "Sn", "Sn", "Sn", "Sn", "Pd", "Pd", "Pd", "Pd", "Pd", "Pd", "Pd", "Pd", "Sn", "Sn", "Sn", "Sn", "Sn", "Sn", "Sn", "Sn", "Pd", "Pd", "Pd", "Pd", "Pd", "Pd", "Pd", "Pd", "Sn", "Sn", "Sn", "Sn"], "cartesian_positions_angstrom": [[7.96, 2.92, -13.545], [4.063, 3.139, -13.507], [3.96, 9.088, -13.509], [0.055, 8.986, -13.495], [2.142, 1.468, -12.641], [6.065, 10.587, -12.61], [5.869, 1.498, -12.379], [1.939, 10.561, -12.361], [8.032, 6.257, -12.065], [4.02, 5.815, -12.047], [5.844, 7.728, -12.056], [1.819, 4.32, -12.09], [2.194, 7.766, -11.887], [6.246, 4.301, -11.929], [8.009, 0.164, -11.478], [4.005, 11.912, -11.384], [2.007, 2.559, -10.053], [5.989, 9.496, -10.031], [5.982, 2.541, -9.902], [2.006, 9.535, -9.876], [2.014, 5.994, -9.736], [6.006, 6.006, -9.736], [0.029, 2.042, -8.441], [7.96, 9.969, -8.416], [4.038, 9.962, -8.391], [3.958, 2.065, -8.419], [8.011, 6.01, -8.208], [4.008, 6.004, -8.194], [-0.0, 0.01, -7.114], [0.009, 3.956, -6.993], [-0.0, 8.056, -6.984], [4.004, 12.018, -7.111], [3.998, 3.959, -6.973], [4.013, 8.053, -6.969], [6.005, 0.007, -5.768], [6.011, 3.988, -5.699], [6.013, 8.01, -5.686], [2.001, 12.005, -5.769], [1.999, 3.993, -5.69], [2.002, 8.016, -5.695], [6.003, 10.005, -4.164], [6.003, 2.001, -4.164], [6.003, 6.003, -4.164], [2.001, 10.005, -4.164], [2.001, 2.001, -4.164], [2.001, 6.003, -4.164], [8.004, 10.005, -2.616], [0.0, 2.001, -2.616], [0.0, 6.003, -2.616], [4.002, 10.005, -2.616], [4.002, 2.001, -2.616], [4.002, 6.003, -2.616], [0.0, 0.0, -1.308], [0.0, 4.002, -1.308], [0.0, 8.004, -1.308], [4.002, 12.006, -1.308], [4.002, 4.002, -1.308], [4.002, 8.004, -1.308], [6.003, 0.0, -0.0], [6.003, 4.002, -0.0], [6.003, 8.004, -0.0], [2.001, 12.006, -0.0], [2.001, 4.002, -0.0], [2.001, 8.004, -0.0], [6.003, 10.005, 1.549], [6.003, 2.001, 1.549], [6.003, 6.003, 1.549], [2.001, 10.005, 1.549], [2.001, 2.001, 1.549], [2.001, 6.003, 1.549], [8.004, 10.005, 3.098], [0.0, 2.001, 3.098], [0.0, 6.003, 3.098], [4.002, 10.005, 3.098], [4.002, 2.001, 3.098], [4.002, 6.003, 3.098], [0.0, 0.0, 4.406], [0.0, 4.002, 4.406], [0.0, 8.004, 4.406], [4.002, 12.006, 4.406], [4.002, 4.002, 4.406], [4.002, 8.004, 4.406], [5.999, -0.005, 5.704], [6.003, 3.998, 5.724], [6.004, 7.996, 5.703], [2.006, 12.001, 5.704], [2.003, 3.998, 5.724], [2.002, 7.996, 5.704], [5.994, 9.998, 7.246], [2.007, 9.998, 7.247], [2.011, 1.985, 7.263], [6.01, 6.011, 7.269], [5.99, 1.986, 7.264], [1.99, 6.011, 7.27], [-0.002, 10.004, 8.775], [-0.001, 1.943, 8.797], [4.0, 6.036, 8.819], [4.002, 9.978, 8.803], [8.001, 6.034, 8.841], [4.0, 1.963, 8.841], [8.005, 3.96, 10.034], [4.003, 4.019, 10.067], [8.004, 11.952, 10.138], [0.004, 8.077, 10.15], [4.003, 11.937, 10.15], [4.003, 8.02, 10.175], [6.018, 4.003, 11.357], [1.988, 4.006, 11.359], [1.997, 11.895, 11.463], [6.017, 8.072, 11.493], [6.008, 11.896, 11.464], [1.993, 8.072, 11.496], [2.066, 2.011, 12.882], [6.348, 5.978, 12.923], [5.939, 2.012, 12.888], [1.658, 5.977, 12.93], [5.935, 9.981, 13.278], [2.078, 9.988, 13.28], [4.005, 0.28, 14.608], [4.004, 6.459, 14.628], [0.003, 1.079, 14.713], [0.003, 7.133, 14.996], [2.294, 8.337, 15.584], [2.399, 2.222, 15.624], [6.382, 5.32, 15.66], [6.36, 11.201, 15.711], [5.615, 2.214, 15.642], [5.706, 8.329, 15.604], [1.631, 5.328, 15.687], [1.648, 11.208, 15.731], [4.006, 4.167, 16.603], [0.003, 3.383, 16.634], [4.002, 10.097, 16.792], [0.0, 9.358, 16.761], [5.992, 6.8, 17.872], [5.994, 0.74, 17.898], [2.011, 6.866, 17.88], [2.007, 0.797, 17.893], [4.037, 8.358, 18.83], [4.024, 2.396, 18.622], [0.028, 11.19, 18.71], [0.025, 5.202, 18.602], [3.977, 5.372, 19.147], [3.968, 11.375, 19.286], [7.966, 8.179, 19.278], [7.98, 2.208, 19.197], [1.99, 9.742, 20.046], [2.002, 3.774, 19.974], [6.021, 9.847, 20.057], [6.01, 3.838, 19.977], [0.023, 6.301, 21.18], [0.02, 0.404, 21.198], [4.019, 7.1, 21.25], [4.034, 1.246, 21.179], [6.396, 8.225, 22.194], [6.373, 2.301, 22.206], [2.403, 11.315, 22.196], [2.34, 5.253, 22.253], [5.702, 5.261, 22.307], [5.668, 11.338, 22.286], [1.644, 8.232, 22.262], [1.685, 2.27, 22.237], [4.037, 9.466, 23.306], [4.008, 3.446, 23.44], [0.01, 10.086, 23.308], [0.035, 4.074, 23.465]]}, "structure_relaxed_in_r2scan": {"lattice_angstrom": [[8.004, 0.0, 0.0], [0.0, 12.006, 0.0], [2.034, -2.221, 38.141]], "species": ["Sn", "Sn", "Sn", "Sn", "Pd", "Pd", "Pd", "Pd", "Sn", "In", "Pd", "Pd", "Pd", "Pd", "In", "Sn", "In", "In", "In", "In", "In", "In", "P", "P", "P", "P", "P", "P", "Ga", "Ga", "Ga", "Ga", "Ga", "Ga", "P", "P", "P", "P", "P", "P", "In", "In", "In", "In", "In", "In", "P", "P", "P", "P", "P", "P", "Ga", "Ga", "Ga", "Ga", "Ga", "Ga", "P", "P", "P", "P", "P", "P", "In", "In", "In", "In", "In", "In", "P", "P", "P", "P", "P", "P", "Ga", "Ga", "Ga", "Ga", "Ga", "Ga", "P", "P", "P", "P", "P", "P", "In", "In", "In", "In", "In", "In", "P", "P", "P", "P", "P", "P", "Ga", "Ga", "Ga", "Ga", "Ga", "Ga", "P", "P", "P", "P", "P", "P", "In", "In", "In", "In", "In", "In", "Sn", "Sn", "Sn", "Ga", "Pd", "Pd", "Pd", "Pd", "Pd", "Pd", "Pd", "Pd", "Sn", "Sn", "Sn", "Sn", "Sn", "Sn", "Sn", "Sn", "Pd", "Pd", "Pd", "Pd", "Pd", "Pd", "Pd", "Pd", "Sn", "Sn", "Sn", "Sn", "Sn", "Sn", "Sn", "Sn", "Pd", "Pd", "Pd", "Pd", "Pd", "Pd", "Pd", "Pd", "Sn", "Sn", "Sn", "Sn"], "cartesian_positions_angstrom": [[7.953, 2.927, -13.539], [4.064, 3.201, -13.523], [3.952, 9.064, -13.496], [0.058, 8.939, -13.507], [2.162, 1.491, -12.664], [6.076, 10.554, -12.599], [5.821, 1.483, -12.416], [1.918, 10.58, -12.382], [8.021, 6.201, -12.058], [3.994, 5.888, -12.032], [5.881, 7.72, -12.092], [1.848, 4.326, -12.146], [2.107, 7.804, -11.911], [6.186, 4.284, -11.981], [7.995, 0.196, -11.548], [3.991, 11.886, -11.415], [2.015, 2.61, -10.074], [6.003, 9.436, -10.034], [5.979, 2.58, -9.911], [2.03, 9.524, -9.869], [2.003, 6.048, -9.747], [6.01, 5.984, -9.755], [0.034, 2.049, -8.455], [7.971, 9.963, -8.42], [4.059, 9.952, -8.38], [3.957, 2.068, -8.422], [8.007, 6.004, -8.204], [4.008, 6.006, -8.208], [0.001, 0.012, -7.123], [0.008, 3.96, -6.992], [0.002, 8.046, -6.982], [4.005, 12.018, -7.112], [3.988, 3.965, -6.976], [4.023, 8.04, -6.965], [6.007, 0.011, -5.771], [6.004, 3.987, -5.7], [6.017, 8.007, -5.679], [2.0, 12.004, -5.773], [1.995, 3.996, -5.684], [2.007, 8.016, -5.693], [6.003, 10.005, -4.164], [6.003, 2.001, -4.164], [6.003, 6.003, -4.164], [2.001, 10.005, -4.164], [2.001, 2.001, -4.164], [2.001, 6.003, -4.164], [8.004, 10.005, -2.616], [0.0, 2.001, -2.616], [0.0, 6.003, -2.616], [4.002, 10.005, -2.616], [4.002, 2.001, -2.616], [4.002, 6.003, -2.616], [0.0, 0.0, -1.308], [0.0, 4.002, -1.308], [0.0, 8.004, -1.308], [4.002, 12.006, -1.308], [4.002, 4.002, -1.308], [4.002, 8.004, -1.308], [6.003, 0.0, 0.0], [6.003, 4.002, 0.0], [6.003, 8.004, 0.0], [2.001, 12.006, 0.0], [2.001, 4.002, 0.0], [2.001, 8.004, 0.0], [6.003, 10.005, 1.549], [6.003, 2.001, 1.549], [6.003, 6.003, 1.549], [2.001, 10.005, 1.549], [2.001, 2.001, 1.549], [2.001, 6.003, 1.549], [8.004, 10.005, 3.098], [0.0, 2.001, 3.098], [0.0, 6.003, 3.098], [4.002, 10.005, 3.098], [4.002, 2.001, 3.098], [4.002, 6.003, 3.098], [0.0, 0.0, 4.406], [0.0, 4.002, 4.406], [0.0, 8.004, 4.406], [4.002, 12.006, 4.406], [4.002, 4.002, 4.406], [4.002, 8.004, 4.406], [5.998, -0.008, 5.706], [6.002, 4.0, 5.721], [6.002, 8.002, 5.704], [2.005, 11.997, 5.705], [2.001, 4.002, 5.72], [2.0, 8.003, 5.705], [5.989, 9.998, 7.256], [2.004, 9.999, 7.257], [2.011, 1.985, 7.254], [6.007, 6.013, 7.261], [5.985, 1.984, 7.258], [1.989, 6.013, 7.262], [-0.006, 10.014, 8.781], [-0.002, 1.952, 8.776], [3.998, 6.024, 8.803], [3.996, 9.978, 8.811], [7.998, 6.041, 8.822], [3.996, 1.963, 8.825], [7.998, 3.968, 10.007], [3.996, 4.01, 10.054], [7.994, 11.977, 10.134], [-0.004, 8.073, 10.143], [3.996, 11.951, 10.151], [3.993, 7.999, 10.158], [6.018, 4.0, 11.332], [1.972, 4.006, 11.333], [1.983, 11.91, 11.456], [6.0, 8.066, 11.478], [6.002, 11.92, 11.457], [1.986, 8.064, 11.482], [1.989, 2.027, 12.872], [6.295, 5.968, 12.894], [6.013, 2.034, 12.893], [1.7, 5.966, 12.91], [5.873, 9.984, 13.259], [2.136, 9.989, 13.268], [3.994, 0.22, 14.595], [3.999, 6.528, 14.677], [0.001, 1.008, 14.757], [-0.0, 7.137, 15.0], [2.21, 8.361, 15.566], [2.394, 2.2, 15.597], [6.364, 5.352, 15.643], [6.29, 11.172, 15.716], [5.61, 2.183, 15.635], [5.789, 8.34, 15.603], [1.646, 5.366, 15.689], [1.712, 11.19, 15.772], [4.006, 4.134, 16.574], [-0.001, 3.412, 16.594], [4.001, 10.024, 16.85], [-0.002, 9.41, 16.809], [5.991, 6.814, 17.896], [5.99, 0.687, 17.915], [2.026, 6.945, 17.906], [2.026, 0.816, 17.913], [4.076, 8.343, 18.99], [4.07, 2.378, 18.689], [0.071, 11.227, 18.851], [0.068, 5.237, 18.64], [3.946, 5.349, 19.088], [3.949, 11.342, 19.291], [7.948, 8.199, 19.284], [7.947, 2.251, 19.134], [1.988, 9.72, 20.11], [2.01, 3.743, 19.968], [6.043, 9.886, 20.12], [6.017, 3.896, 19.97], [0.032, 6.34, 21.205], [0.033, 0.48, 21.242], [4.034, 7.008, 21.308], [4.04, 1.199, 21.203], [6.339, 8.214, 22.249], [6.322, 2.324, 22.208], [2.346, 11.331, 22.271], [2.281, 5.231, 22.278], [5.795, 5.247, 22.369], [5.75, 11.365, 22.391], [1.729, 8.212, 22.345], [1.76, 2.288, 22.292], [4.052, 9.498, 23.345], [4.02, 3.473, 23.441], [0.02, 10.041, 23.353], [0.04, 4.045, 23.489]]}}, {"contact_face": "(001)", "contact_strains_percent": [1.9, -2.1], "area_angstrom2": 96.1, "formula": "Ga25In30P49Pd32Sn29", "electron_barrier_eV": 0.95, "hole_barrier_eV": 0.78, "interface_energy_J_per_m2": 0.86, "rough_electron_barriers_at_the_semiconductors_upper_and_lower_faces_from_the_field_in_its_middle_eV": [0.89, 1.02], "k_mesh": [4, 2, 1], "largest_force_eV_per_angstrom": 0.091, "relaxation_settled": true, "thickest_mixed_layer_angstrom": 0.8, "contact_atoms": 61, "contact_atoms_over_3.6_angstrom_from_the_semiconductors": 35, "structure_from_the_learned_potential": {"lattice_angstrom": [[8.004, 0.0, 0.0], [0.0, 12.006, 0.0], [-2.027, -4.573, 37.602]], "species": ["Sn", "Sn", "Sn", "Sn", "Sn", "Sn", "Sn", "Sn", "Pd", "Pd", "Ga", "Sn", "Pd", "Pd", "Pd", "Pd", "Pd", "Pd", "P", "Sn", "In", "In", "In", "In", "In", "In", "P", "P", "P", "P", "P", "P", "Ga", "Ga", "Ga", "Ga", "Ga", "Ga", "P", "P", "P", "P", "P", "P", "In", "In", "In", "In", "In", "In", "P", "P", "P", "P", "P", "P", "Ga", "Ga", "Ga", "Ga", "Ga", "Ga", "P", "P", "P", "P", "P", "P", "In", "In", "In", "In", "In", "In", "P", "P", "P", "P", "P", "P", "Ga", "Ga", "Ga", "Ga", "Ga", "Ga", "P", "P", "P", "P", "P", "P", "In", "In", "In", "In", "In", "In", "P", "P", "P", "P", "P", "P", "Ga", "Ga", "Ga", "Ga", "Ga", "Ga", "P", "P", "P", "P", "P", "P", "In", "In", "In", "In", "In", "In", "Sn", "Sn", "Sn", "Pd", "Pd", "Pd", "Pd", "Pd", "Pd", "Pd", "Pd", "Sn", "Sn", "Sn", "Sn", "Sn", "Sn", "Sn", "Sn", "Pd", "Pd", "Pd", "Pd", "Pd", "Pd", "Pd", "Pd", "Sn", "Sn", "Sn", "Sn", "Sn", "Sn", "Sn", "Sn", "Pd", "Pd", "Pd", "Pd", "Pd", "Pd", "Pd", "Pd"], "cartesian_positions_angstrom": [[5.993, 3.694, -14.7], [2.028, 3.707, -14.707], [6.048, 9.556, -14.59], [1.975, 9.586, -14.586], [4.011, 7.264, -13.426], [4.017, 1.159, -13.394], [8.014, 1.497, -13.27], [8.017, 7.088, -13.279], [5.864, 5.478, -12.594], [2.162, 5.478, -12.588], [0.008, 9.985, -12.193], [4.015, 10.368, -12.24], [5.757, 2.734, -12.176], [2.269, 2.732, -12.184], [6.003, 8.452, -12.013], [2.025, 8.459, -12.013], [1.694, 11.806, -11.946], [6.326, 11.81, -11.944], [4.014, 4.264, -11.534], [0.012, 4.129, -11.39], [5.952, 6.625, -10.012], [2.043, 6.631, -10.008], [5.998, 1.471, -9.84], [2.001, 1.473, -9.845], [1.956, 10.036, -9.782], [6.047, 10.03, -9.781], [8.001, 6.048, -8.5], [3.999, 6.083, -8.435], [8.004, 1.949, -8.332], [3.999, 1.935, -8.335], [4.002, 10.036, -8.271], [8.004, 10.02, -8.199], [0.003, 0.027, -6.937], [0.005, 4.035, -7.114], [0.001, 7.954, -7.013], [4.004, 12.019, -6.957], [4.006, 4.033, -7.124], [4.003, 7.996, -7.011], [6.002, 0.001, -5.673], [6.008, 4.014, -5.772], [6.005, 7.993, -5.71], [2.008, 12.007, -5.673], [2.006, 4.014, -5.772], [2.002, 7.993, -5.71], [6.003, 10.005, -4.164], [6.003, 2.001, -4.164], [6.003, 6.003, -4.164], [2.001, 10.005, -4.164], [2.001, 2.001, -4.164], [2.001, 6.003, -4.164], [8.004, 10.005, -2.616], [0.0, 2.001, -2.616], [0.0, 6.003, -2.616], [4.002, 10.005, -2.616], [4.002, 2.001, -2.616], [4.002, 6.003, -2.616], [0.0, 0.0, -1.308], [0.0, 4.002, -1.308], [0.0, 8.004, -1.308], [4.002, 12.006, -1.308], [4.002, 4.002, -1.308], [4.002, 8.004, -1.308], [6.003, 0.0, -0.0], [6.003, 4.002, -0.0], [6.003, 8.004, -0.0], [2.001, 12.006, -0.0], [2.001, 4.002, -0.0], [2.001, 8.004, -0.0], [6.003, 10.005, 1.549], [6.003, 2.001, 1.549], [6.003, 6.003, 1.549], [2.001, 10.005, 1.549], [2.001, 2.001, 1.549], [2.001, 6.003, 1.549], [8.004, 10.005, 3.098], [0.0, 2.001, 3.098], [0.0, 6.003, 3.098], [4.002, 10.005, 3.098], [4.002, 2.001, 3.098], [4.002, 6.003, 3.098], [0.0, 0.0, 4.406], [0.0, 4.002, 4.406], [0.0, 8.004, 4.406], [4.002, 12.006, 4.406], [4.002, 4.002, 4.406], [4.002, 8.004, 4.406], [6.005, 0.012, 5.722], [6.005, 3.982, 5.699], [6.009, 7.996, 5.723], [2.001, 12.016, 5.718], [2.001, 3.983, 5.696], [1.996, 7.998, 5.716], [1.99, 5.975, 7.238], [1.99, 10.01, 7.252], [6.012, 5.969, 7.248], [6.009, 10.013, 7.259], [2.006, 2.012, 7.278], [5.996, 2.013, 7.287], [3.995, 5.952, 8.768], [3.995, 9.991, 8.792], [0.004, 5.924, 8.805], [0.002, 10.025, 8.829], [0.004, 2.042, 8.843], [3.996, 2.031, 8.85], [3.999, 7.946, 10.038], [0.003, 7.949, 10.032], [3.991, -0.014, 10.083], [0.011, 0.052, 10.125], [3.988, 4.042, 10.187], [0.017, 3.989, 10.243], [6.008, 7.921, 11.317], [1.997, 7.91, 11.318], [5.983, 0.06, 11.406], [2.022, 0.078, 11.45], [5.98, 4.014, 11.539], [2.03, 3.969, 11.611], [1.96, 9.967, 12.785], [6.061, 9.979, 12.784], [5.518, 1.977, 13.066], [6.033, 6.062, 13.124], [2.005, 6.055, 13.151], [2.528, 1.918, 13.207], [3.986, 8.104, 14.423], [0.034, 8.176, 14.507], [7.865, 1.948, 14.724], [6.219, 4.026, 15.08], [1.771, 3.919, 15.082], [5.951, 9.686, 15.374], [2.099, 9.804, 15.395], [4.154, 2.131, 15.445], [5.959, 6.833, 15.817], [2.039, 6.852, 15.865], [1.804, 0.727, 15.91], [4.167, 11.449, 16.064], [3.994, 4.955, 16.318], [7.922, 10.997, 16.509], [0.008, 5.192, 16.546], [6.013, 2.546, 17.47], [1.975, 2.747, 17.622], [2.02, 8.736, 17.825], [5.95, 8.658, 17.828], [3.923, 0.94, 18.271], [3.97, 6.839, 18.309], [8.012, 0.932, 18.354], [8.012, 6.977, 18.479], [4.01, 9.9, 19.221], [4.059, 3.92, 18.967], [7.959, 9.912, 19.202], [7.918, 3.944, 19.007], [2.0, 11.683, 19.704], [2.006, 5.642, 19.709], [5.955, 11.735, 19.673], [5.97, 5.711, 19.786], [3.99, 2.058, 20.861], [4.015, 7.962, 21.005], [7.983, 2.044, 20.888], [7.958, 7.992, 21.068], [1.975, 3.774, 21.576], [1.987, 9.773, 21.606], [5.996, 3.766, 21.6], [5.981, 9.825, 21.62], [1.997, 0.853, 22.253], [1.998, 6.683, 22.346], [5.973, 0.827, 22.262], [5.975, 6.839, 22.597]]}, "structure_relaxed_in_r2scan": {"lattice_angstrom": [[8.004, 0.0, 0.0], [0.0, 12.006, 0.0], [-2.033, -4.6, 37.66]], "species": ["Sn", "Sn", "Sn", "Sn", "Sn", "Sn", "Sn", "Sn", "Pd", "Pd", "Ga", "Sn", "Pd", "Pd", "Pd", "Pd", "Pd", "Pd", "P", "Sn", "In", "In", "In", "In", "In", "In", "P", "P", "P", "P", "P", "P", "Ga", "Ga", "Ga", "Ga", "Ga", "Ga", "P", "P", "P", "P", "P", "P", "In", "In", "In", "In", "In", "In", "P", "P", "P", "P", "P", "P", "Ga", "Ga", "Ga", "Ga", "Ga", "Ga", "P", "P", "P", "P", "P", "P", "In", "In", "In", "In", "In", "In", "P", "P", "P", "P", "P", "P", "Ga", "Ga", "Ga", "Ga", "Ga", "Ga", "P", "P", "P", "P", "P", "P", "In", "In", "In", "In", "In", "In", "P", "P", "P", "P", "P", "P", "Ga", "Ga", "Ga", "Ga", "Ga", "Ga", "P", "P", "P", "P", "P", "P", "In", "In", "In", "In", "In", "In", "Sn", "Sn", "Sn", "Pd", "Pd", "Pd", "Pd", "Pd", "Pd", "Pd", "Pd", "Sn", "Sn", "Sn", "Sn", "Sn", "Sn", "Sn", "Sn", "Pd", "Pd", "Pd", "Pd", "Pd", "Pd", "Pd", "Pd", "Sn", "Sn", "Sn", "Sn", "Sn", "Sn", "Sn", "Sn", "Pd", "Pd", "Pd", "Pd", "Pd", "Pd", "Pd", "Pd"], "cartesian_positions_angstrom": [[6.005, 3.719, -14.718], [2.028, 3.736, -14.721], [6.072, 9.594, -14.614], [1.961, 9.608, -14.613], [4.013, 7.289, -13.463], [4.005, 1.251, -13.475], [8.014, 1.442, -13.384], [8.014, 7.063, -13.321], [5.808, 5.466, -12.567], [2.232, 5.468, -12.569], [0.013, 9.992, -12.157], [4.001, 10.389, -12.266], [5.856, 2.696, -12.24], [2.162, 2.701, -12.232], [6.017, 8.448, -12.047], [1.999, 8.439, -12.045], [1.713, 11.81, -11.957], [6.299, 11.794, -11.968], [4.017, 4.097, -11.556], [0.007, 4.134, -11.335], [5.971, 6.63, -10.019], [2.034, 6.637, -10.013], [6.014, 1.532, -9.86], [1.988, 1.523, -9.851], [1.977, 9.991, -9.801], [6.03, 9.989, -9.8], [8.004, 6.064, -8.48], [4.003, 6.072, -8.447], [8.002, 1.937, -8.305], [4.003, 1.928, -8.337], [4.003, 10.028, -8.265], [8.005, 10.024, -8.22], [0.001, 0.013, -6.937], [0.0, 4.041, -7.108], [-0.001, 7.968, -7.004], [4.003, 12.017, -6.964], [4.004, 4.03, -7.125], [4.003, 7.979, -7.014], [5.998, -0.002, -5.672], [6.001, 4.013, -5.77], [6.002, 7.999, -5.704], [2.007, 12.004, -5.672], [2.005, 4.012, -5.772], [2.002, 7.999, -5.705], [6.003, 10.005, -4.164], [6.003, 2.001, -4.164], [6.003, 6.003, -4.164], [2.001, 10.005, -4.164], [2.001, 2.001, -4.164], [2.001, 6.003, -4.164], [8.004, 10.005, -2.616], [0.0, 2.001, -2.616], [0.0, 6.003, -2.616], [4.002, 10.005, -2.616], [4.002, 2.001, -2.616], [4.002, 6.003, -2.616], [0.0, 0.0, -1.308], [0.0, 4.002, -1.308], [0.0, 8.004, -1.308], [4.002, 12.006, -1.308], [4.002, 4.002, -1.308], [4.002, 8.004, -1.308], [6.003, 0.0, 0.0], [6.003, 4.002, 0.0], [6.003, 8.004, 0.0], [2.001, 12.006, 0.0], [2.001, 4.002, 0.0], [2.001, 8.004, 0.0], [6.003, 10.005, 1.549], [6.003, 2.001, 1.549], [6.003, 6.003, 1.549], [2.001, 10.005, 1.549], [2.001, 2.001, 1.549], [2.001, 6.003, 1.549], [8.004, 10.005, 3.098], [0.0, 2.001, 3.098], [0.0, 6.003, 3.098], [4.002, 10.005, 3.098], [4.002, 2.001, 3.098], [4.002, 6.003, 3.098], [0.0, 0.0, 4.406], [0.0, 4.002, 4.406], [0.0, 8.004, 4.406], [4.002, 12.006, 4.406], [4.002, 4.002, 4.406], [4.002, 8.004, 4.406], [6.004, 0.012, 5.725], [6.004, 3.984, 5.703], [6.008, 7.99, 5.727], [2.001, 12.018, 5.721], [2.001, 3.988, 5.7], [1.996, 7.992, 5.717], [1.989, 5.974, 7.252], [1.99, 10.004, 7.247], [6.017, 5.964, 7.261], [6.014, 10.007, 7.258], [2.01, 2.015, 7.282], [5.995, 2.014, 7.292], [3.998, 5.947, 8.781], [3.997, 9.978, 8.782], [0.006, 5.918, 8.823], [0.007, 10.017, 8.822], [0.006, 2.038, 8.841], [3.997, 2.036, 8.858], [4.003, 7.943, 10.048], [0.003, 7.952, 10.044], [3.988, -0.026, 10.063], [0.018, 0.042, 10.114], [3.992, 4.043, 10.216], [0.015, 3.972, 10.258], [6.004, 7.928, 11.336], [2.005, 7.893, 11.328], [5.985, 0.054, 11.371], [2.027, 0.064, 11.43], [5.989, 4.014, 11.559], [2.021, 3.949, 11.627], [1.972, 9.962, 12.794], [6.067, 10.006, 12.8], [5.53, 1.943, 13.042], [6.141, 6.068, 13.154], [1.87, 6.035, 13.167], [2.531, 1.878, 13.211], [3.98, 8.14, 14.521], [0.037, 8.181, 14.574], [7.85, 1.977, 14.792], [6.198, 4.018, 15.091], [1.797, 3.894, 15.093], [5.976, 9.72, 15.39], [2.064, 9.835, 15.408], [4.179, 2.088, 15.4], [5.956, 6.837, 15.853], [2.054, 6.834, 15.872], [1.8, 0.738, 15.936], [4.161, 11.434, 16.087], [3.991, 4.952, 16.31], [7.923, 11.013, 16.55], [0.012, 5.19, 16.531], [5.988, 2.596, 17.524], [1.993, 2.764, 17.655], [2.034, 8.736, 17.808], [5.935, 8.68, 17.836], [3.945, 0.966, 18.276], [3.965, 6.834, 18.31], [8.006, 0.964, 18.348], [8.012, 6.974, 18.485], [3.99, 9.908, 19.214], [4.049, 3.94, 18.992], [7.972, 9.912, 19.178], [7.941, 3.953, 19.016], [1.999, 11.706, 19.688], [2.002, 5.636, 19.725], [5.959, 11.726, 19.631], [5.974, 5.68, 19.758], [3.978, 2.098, 20.87], [3.997, 8.0, 21.024], [7.992, 2.083, 20.903], [7.969, 8.025, 21.071], [1.981, 3.814, 21.654], [1.981, 9.811, 21.598], [5.988, 3.772, 21.616], [5.986, 9.856, 21.601], [1.998, 0.863, 22.232], [1.995, 6.699, 22.36], [5.97, 0.847, 22.209], [5.98, 6.813, 22.461]]}}], "notes_on_the_results": {"notes": ["the search could add or remove atoms at the chemical potentials given, as if from a reservoir, and the interface energy includes what that gained; had the two crystals been their only source, with pure elements left over or the alloy's proportions shifted, the same cells would give 1.16 J/m², or less if those elements reacted in turn", "along (001) this ordered alloy is a stack of pure planes, and the search tried only three of each face's four endings, so which parent compound's layer meets the contact, and a surplus of up to a plane, may come from that limit or from only a slight preference"]}, "run_times": ["structure search with the learned potential PET-MAD, 3 runs (151 to 166 atoms): 529 to 567 s each on 16 vCPUs (Intel Xeon).", "r²SCAN relaxation of a contact's cell in our DFT code (151 atoms): 105 s on 16 vCPUs (AMD EPYC).", "r²SCAN single point of a contact's cell in our DFT code, 3 runs (151 to 166 atoms): 58 to 111 s each on 32 vCPUs (AMD EPYC).", "r²SCAN single point of the bulk semiconductor in our DFT code (4 atoms): 4 s on 16 vCPUs (AMD EPYC).", "r²SCAN single points of the bulk references in our DFT code, 7 runs (1 to 8 atoms): 3 to 11 s each on 8 vCPUs (AMD EPYC, Intel Xeon).", "r²SCAN relaxation of a contact's cell in our DFT code, 2 runs (165 to 166 atoms): 140 to 196 s each on 32 vCPUs (AMD EPYC, Intel Xeon)."]}